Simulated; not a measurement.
{"property": "core-level binding energies and their shifts (XPS)", "surface": "bare Ir(111)", "species": "SiMe3(NMe2) ((dimethylamino)trimethylsilane), adsorbed whole. Its N is bonded to 1 Ir of the surface.", "structure_from": "r²SCAN+rVV10 in our DFT code relaxed it, after a search with a learned potential. It's the lowest structure found in which the adsorbate stays whole, and its reactions, which may lead lower, weren't searched for. In that functional it lies at -1.42 eV from the clean slab and the free adsorbate.", "series": ["Core levels after adsorption of trimethylsilyl compounds, Me3SiX, on bare Ir(111), changing the group X", "Core levels after adsorption of SiMe3(NMe2) on the close-packed faces of bare metals, changing the metal"], "slab": "The slab was cut from the bulk crystal, with 4 atomic layers. The lowest 2 are held at the bulk's places. Here its cell has 64 Ir, Si, 5 C, 15 H and N in all, on 1.02 nm², which makes 0.98 of the added species per nm².", "definition": "A binding energy is the energy that takes one electron out of that atom's core shell, with the other electrons relaxed and the nuclei held, as in the main line of an X-ray photoelectron spectrum (XPS). It counts from the Fermi level. For a shift from a gas, the clean face's work function is added. A shift is this line less the other, so that a positive one is a higher binding energy. Its initial-state part is the change in the depth of the shell's Kohn–Sham level without a hole, and its final-state part is the rest, which is negative where the hole is better screened. Satellites, multiplets and vibrations are left out.", "method": "Plane-wave PAW DFT in VASP 6.6.1, in r²SCAN, RPBE and PBEsol, all on that one structure, with a cutoff of 450 eV, real-space projectors, Gaussian smearing of 0.15 eV, a shifted 3×3 mesh, and the Coulomb kernel cut off across the vacuum. The PAW files are Ir, Si_GW, C, H and N_GW. Each energy is the difference of two self-consistent total energies, with and without the hole (ΔSCF). The hole is spherical and has no spin, and the rest of the core is frozen. The runs have no spin. The electron goes to the Fermi level. Our own classical correction, for a charge and its mirror image with the calculated dipole, takes out the repulsion of the hole's periodic images. Charges are Bader's, from critic2, and count the hole's own. They're only a rough guide to a shift, since a hole makes its atom's basin swell, and the border between two atoms of one element moves easily. So a species' gain of Bader electrons overstates what the hole draws from the slab, most of all where its atom is bonded to the surface. A bond here is a distance within about 0.4 Å of the sum of two covalent radii.", "scale": "The calculation gives only differences, so each functional is made to match one measured line of each element, which no shift depends on: Si 2p3/2 at 107.1 eV in SiH4 gas (our estimate from the 107.3 eV that Ozaki et al., 2016 give for Si 2p, which we take for the doublet's centre); N 1s at 405.52 eV in NH3 gas (as given by Jana and Herbert, 2023); C 1s at 290.84 eV in CH4 gas (as given by Wang and Chong, 2025); Ir 4f7/2 at 60.8 eV from the Fermi level in iridium (as given by the X-Ray Data Booklet).", "known_errors": "Our lab check was on faces of metals, clean and with atoms or small molecules. r²SCAN missed 19 measured shifts of the substrate's own top atoms by 0.07 eV on average, or 20% of their mean size (RPBE by 0.06 eV and PBEsol by 0.06 eV), and by 0.1 at most, and had the right sign in 15 of the 15 of 0.2 eV or more. It missed 34 binding energies by 0.20 eV on average, or 0.05% (RPBE by 0.26 eV and PBEsol by 0.27 eV), and by 0.7 at most. In a change of those from one species or surface to another it missed by 0.29 eV, or 23% of the changes' mean size. That met our own marks. It had no case like this one, with such a species on this sort of substrate, so these values' errors may be larger. On the molecules by which we chose the PAW files, r²SCAN's shifts differed on average from those of all-electron PySCF, whose whole core relaxes, by 0.18 eV for Si (7%; 6 molecules; 0.11 eV in the final-state part alone), 0.04 eV for N (1%; 8 molecules; 0.02 eV in the final-state part alone) and 0.05 eV for C (1%; 10 molecules; 0.03 eV in the final-state part alone). No all-electron calculation has tested the frozen core of Ir. In tests on Al, Cu or Ru, a line moved by 0.02 eV on average and 0.07 at most with the holes twice as far apart, at the same coverage (6 holes, in PBEsol); by 0.01 eV on average and 0.02 at most with a finer k-mesh (6 holes, in PBEsol); by 0.04 eV on average and 0.14 at most with a cutoff of 600 eV and exact projectors (6 holes, in r²SCAN). At the top of a tall species the holes' distance moved one by 0.11 eV. No thicker slab of a metal was tested. No shift of a surface species from a free molecule was checked against measurements, and such a one also has the error of the face's vacuum level. The lines are for this coverage, and include the field of the species in the other cells. In three PBEsol tests outside metals, a quarter of the coverage moved a line by 0.14 to 0.37 eV, or 14 to 27% of the species' change to the vacuum level. A line also depends on its structure: bonds 0.02 Å shorter moved one molecule's Hf 4f by 0.22 eV.", "substrate": {"about": "Its own lines are of a hole in a supercell of 64 atoms of the bulk crystal, at the slab's calculated lattice. The scales' crystals have lattices of their own, so even a pure metal's line can differ a little from the one that sets its scale.", "binding_energy_eV": {"Ir 4f7/2": {"r²SCAN": 60.81, "RPBE": 60.81, "PBEsol": 60.81}}, "clean_face's_work_function_eV": {"r²SCAN": 5.56, "RPBE": 5.35, "PBEsol": 5.64}, "work_function_with_the_species_in_r²SCAN_eV": 3.98}, "lines": [{"line": "Si 2p3/2", "atom": "Si1", "which_is": "Si in SiMe3(NMe2), bonded to N and 3 C", "atoms_like_it_with_itself": 1, "bond_lengths_ang": {"N": [1.85], "C": [1.86, 1.86, 1.88]}, "height_over_the_clean_face's_outermost_heavy_atom_ang": 3.5, "binding_energy_eV": {"r²SCAN": 100.78, "RPBE": 100.79, "PBEsol": 100.7}, "shifts": [{"from": "free SiMe3(NMe2)'s Si bonded to N and 3 C", "eV": {"r²SCAN": 0.49, "RPBE": 0.35, "PBEsol": 0.49}, "initial-state_part_in_r²SCAN_eV": 2.23, "final-state_part_in_r²SCAN_eV": -1.74}], "in_r²SCAN": {"bader_charge_without_and_with_the_hole_e": [2.83, 2.03], "species'_gain_of_bader_electrons_with_the_hole": 0.39, "correction_for_the_hole's_images_already_included_eV": -0.14}}, {"line": "N 1s", "atom": "N2", "which_is": "N in SiMe3(NMe2), bonded to 2 C and Si, and to Ir of the surface", "atoms_like_it_with_itself": 1, "bond_lengths_ang": {"C": [1.48, 1.49], "Si": [1.85], "surface Ir": [2.31]}, "height_over_the_clean_face's_outermost_heavy_atom_ang": 2.5, "binding_energy_eV": {"r²SCAN": 399.08, "RPBE": 399.12, "PBEsol": 399.21}, "shifts": [{"from": "free SiMe3(NMe2)'s N bonded to 2 C and Si", "eV": {"r²SCAN": 0.91, "RPBE": 0.78, "PBEsol": 0.96}, "initial-state_part_in_r²SCAN_eV": 3.65, "final-state_part_in_r²SCAN_eV": -2.74}], "in_r²SCAN": {"bader_charge_without_and_with_the_hole_e": [-1.36, -1.27], "species'_gain_of_bader_electrons_with_the_hole": 0.47, "correction_for_the_hole's_images_already_included_eV": -0.05}}, {"line": "C 1s", "atom": "C3", "which_is": "C in SiMe3(NMe2), bonded to 3 H and N", "atoms_like_it_with_itself": 2, "bond_lengths_ang": {"H": [1.09, 1.1, 1.1], "N": [1.49]}, "height_over_the_clean_face's_outermost_heavy_atom_ang": 2.9, "binding_energy_eV": {"r²SCAN": 285.1, "RPBE": 285.1, "PBEsol": 285.03}, "shifts": [{"from": "free SiMe3(NMe2)'s C bonded to 3 H and N", "eV": {"r²SCAN": -0.5, "RPBE": -0.63, "PBEsol": -0.47}, "initial-state_part_in_r²SCAN_eV": 1.98, "final-state_part_in_r²SCAN_eV": -2.48}], "in_r²SCAN": {"bader_charge_without_and_with_the_hole_e": [0.23, -0.81], "species'_gain_of_bader_electrons_with_the_hole": 0.41, "correction_for_the_hole's_images_already_included_eV": -0.05}}, {"line": "C 1s", "atom": "C4", "which_is": "C in SiMe3(NMe2), bonded to 3 H and Si", "atoms_like_it_with_itself": 3, "bond_lengths_ang": {"H": [1.09, 1.1, 1.1], "Si": [1.86]}, "height_over_the_clean_face's_outermost_heavy_atom_ang": 3.3, "binding_energy_eV": {"r²SCAN": 283.75, "RPBE": 283.81, "PBEsol": 283.73}, "shifts": [{"from": "free SiMe3(NMe2)'s C bonded to 3 H and Si", "eV": {"r²SCAN": -0.36, "RPBE": -0.49, "PBEsol": -0.36}, "initial-state_part_in_r²SCAN_eV": 1.7, "final-state_part_in_r²SCAN_eV": -2.06}], "in_r²SCAN": {"bader_charge_without_and_with_the_hole_e": [-0.73, -1.46], "species'_gain_of_bader_electrons_with_the_hole": 0.35, "range_of_the_like_atoms'_initial-state_shifts_from_this_one_eV": [0.0, 0.17], "correction_for_the_hole's_images_already_included_eV": -0.11}}, {"line": "Ir 4f7/2", "atom": "Ir5", "which_is": "surface Ir bonded to 9 Ir, and to N of the species", "atoms_like_it_with_itself": 1, "bond_lengths_ang": {"Ir": "2.73 to 2.80", "species N": [2.31]}, "height_over_the_clean_face's_outermost_heavy_atom_ang": 0.2, "binding_energy_eV": {"r²SCAN": 60.55, "RPBE": 60.54, "PBEsol": 60.56}, "shifts": [{"from": "the substrate's own line", "eV": {"r²SCAN": -0.26, "RPBE": -0.27, "PBEsol": -0.25}, "initial-state_part_in_r²SCAN_eV": -0.31, "final-state_part_in_r²SCAN_eV": 0.05}], "in_r²SCAN": {"bader_charge_without_and_with_the_hole_e": [0.08, -0.07], "correction_for_the_hole's_images_already_included_eV": 0.0}}], "agreement_of_the_functionals": {"shifts_whose_sign_they_agree_on": 5, "shifts_whose_sign_they_disagree_on": 0, "their_mean_span": "0.13 eV, or 25% of the shifts' mean size"}, "clean_face's_top_atoms'_binding_energies_in_r²SCAN_eV": ["Ir bonded to 9 Ir, 0.0 Å deep: 60.34", "Ir bonded to 12 Ir, 2.2 Å deep: 60.96"], "structure": {"about": "In Å, with z along the outward normal. The atoms with lines are numbered, and the rest of the species and the slab's nearest atoms follow.", "cell_ang": [[10.844, 0.0, 0.0], [-5.422, 9.391, 0.0], [0.0, 0.0, 23.0]], "atoms": ["Si1 0.00 0.00 0.00", "N2 -1.33 0.76 -1.03", "C3 -2.61 0.13 -0.63", "C4 1.63 0.85 -0.24", "Ir5 -1.12 0.64 -3.33", "H 1.57 1.94 -0.24", "H 2.28 0.55 0.59", "H 2.15 0.55 -1.16", "C -0.47 0.25 1.80", "H 0.33 -0.19 2.39", "H -1.39 -0.26 2.09", "H -0.55 1.30 2.10", "C 0.11 -1.84 -0.25", "H -0.86 -2.34 -0.28", "H 0.67 -2.25 0.59", "H 0.65 -2.12 -1.16", "C -1.43 2.19 -0.63", "H -0.52 2.73 -0.89", "H -1.63 2.27 0.44", "H -2.27 2.66 -1.16", "H -2.62 -0.93 -0.89", "H -3.44 0.61 -1.16", "H -2.78 0.25 0.44", "Ir -3.85 0.63 -3.53", "Ir -2.48 3.01 -3.53", "Ir 0.25 -1.72 -3.51", "Ir 1.61 0.64 -3.51", "Ir -2.48 -1.73 -3.52", "Ir 0.25 3.00 -3.52", "Ir -1.11 -0.91 -5.66", "Ir -2.46 1.41 -5.66", "Ir 0.23 1.41 -5.66", "Ir -3.82 5.33 -3.52", "Ir -6.53 0.64 -3.52", "Ir -7.88 -1.72 -3.52", "Ir -2.47 -6.40 -3.52", "Ir -1.12 -4.06 -3.52"]}, "run_times": ["the ground state of a slab in VASP, in PBEsol and then RPBE and then r²SCAN (86 atoms): 3,264 s on 16 vCPUs (AMD EPYC).", "a core hole of a slab in VASP, in PBEsol and then RPBE and then r²SCAN, 5 runs (86 atoms): 1,575 to 2,737 s each on 16 vCPUs (AMD EPYC, Intel Xeon)."]}